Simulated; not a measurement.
{"formula": "TlInSe2", "space_group": "I4/mcm", "property": "electric field gradients and quadrupole couplings", "method": {"name": "r²SCAN+rVV10", "program": "dft", "known_error": "In our tests on 74 crystals, 83 quadrupole couplings of various elements lay typically 10% from the measured ones, and within 25% four times in five, though small ones can be far off."}, "notes": ["The gradients are for atoms at rest. Vzz is the tensor's principal value of largest size. A coupling is the size of eQVzz/h, for the isotope's tabulated quadrupole moment Q (Stone, IAEA, INDC(NDS)-0833, 2021).", "Spin–orbit coupling is left out, which can move the gradients at and beside Tl and In. In our tests it moved some heavy elements' by next to nothing, and Bi's in Bi₂Se₃ by over half.", "We haven't compared a gradient at Tl with measurement, so the known error doesn't cover it.", "The remaining notes are on the crystal's structure and ground state.", "Without spin–orbit coupling, a narrow gap in r²SCAN+rVV10 of a compound of Sb, Te, Hg or Tl can be too wide as well as too narrow.", "With spin–orbit coupling a gap in r²SCAN+rVV10 is usually too narrow, so it needn't be nearer the real one than the gap without."], "values": {"sites": {"Tl": {"Vzz_1e21_V_per_m2": 2.82, "asymmetry": 0.0}, "In": {"Vzz_1e21_V_per_m2": -4.07, "asymmetry": 0.0, "Vzz_axis": "along c", "isotope": "115In", "quadrupole_coupling_size_MHz": 75.9, "highest_NQR_line_MHz": 12.7}, "Se": {"Vzz_1e21_V_per_m2": -18.0, "asymmetry": 0.5}}}, "structure": {"cell": {"a": 8.06, "c": 6.858}, "sites": [["Tl", "4a", 0, 0, 0.25], ["In", "4b", 0, 0.5, 0.25], ["Se", "8h", 0.1736, 0.6736, 0]], "relaxed_in": "r²SCAN+rVV10", "starting_structure": "a measured one from the Crystallography Open Database"}, "ground_state": {"method": "r²SCAN+rVV10", "program": "dft", "energy_above_hull_meV_per_atom": 0, "magnetic_order": "none"}, "notes_on_the_results": {"notes": ["By Löwdin's projections, In's p orbital along the axis of Vzz holds 0.52 electrons, and the two across it 0.52 each on average. These counts move charge from anions to cations, so they compare only between sites with like neighbours, and to about 0.03 electron. In our tests an imbalance of under 0.2 electron followed the gradient poorly."]}, "run_times": {"this_property": ["r²SCAN+rVV10 single point with electric field gradients (8 atoms, 192 k-points): 16 s on 4 vCPUs (AMD EPYC).", "r²SCAN+rVV10 single point (8 atoms, 192 k-points): 13 s on 4 vCPUs (AMD EPYC).", "Together these used 1.9 vCPU-minutes."]}}